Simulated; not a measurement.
{"formula": "CaV2Ir2", "space_group": "I4/mmm", "property": "relaxed structure and formation energy", "method": {"name": "r²SCAN", "program": "dft", "known_error": "On magnetic metals in our tests, it missed measured formation enthalpies by 0.08 eV per atom and volumes by 2% on average. Its competing phases and elements may have used any of our builds. Put on one zero, their energies agreed within 0.13 meV per atom in nine of ten, but about one magnetic run in fifty ended in another state."}, "notes": ["A learned potential took the relaxation's first steps, and DFT finished it. No distortion of lower symmetry was looked for, except any that an order of spins or orbitals brings, so the crystal may be unstable against one.", "The values with spin–orbit coupling rest on a further run, with no atom moved and the spins started along c. All the others leave it out.", "The hull is built from a list of measured and predicted phases of these elements, in the same method. Most of those were relaxed by a learned potential and then loosely by DFT, which in a few left the potential's cell as it was.", "In our tests the cohesive energies of 22 transition metals missed by 0.4 eV per atom on average, and a compound carries its elements' errors in proportion.", "The states at the Fermi level are averaged over about 0.1 eV.", "The formation energy is relative to fcc Ca, bcc V and fcc Ir.", "Our list of phases has no other structure of this formula, so none was compared."], "caution": "Some of these results are doubtful; see the notes after them.", "structure": {"cell": {"a": 4.239, "c": 10.127}, "sites": [["Ca", "2a", 0, 0, 0], ["V", "4d", 0, 0.5, 0.25], ["Ir", "4e", 0, 0, 0.3724]], "relaxed_in": "r²SCAN", "before_relaxation": {"source": "a calculated one from the Alexandria database", "space_group": "I4/mmm", "cell": {"a": 4.243, "c": 10.232}, "sites": [["Ca", "2a", 0, 0, 0], ["V", "4d", 0, 0.5, 0.25], ["Ir", "4e", 0, 0, 0.3718]]}}, "values": {"formation_energy_eV_per_atom": -0.507, "energy_above_hull_meV_per_atom": 42, "cohesive_energy_eV_per_atom": 5.64, "band_gap_eV": 0.0, "states_at_fermi_level_per_eV_per_atom": 0.57, "unenhanced_sommerfeld_coefficient_mJ_per_K2_per_mol_of_atoms": 1.35, "density_g_per_cm3": 9.61, "volume_Å3_per_atom": 18.2, "magnetic_order": "antiferromagnetic", "kind_of_order_is_decided_in_this_method": true, "net_moment_μB_per_formula_unit": 0.0, "formation_energy_with_spin_orbit_eV_per_atom": -0.507, "band_gap_with_spin_orbit_eV": 0.0, "states_at_fermi_level_with_spin_orbit_per_eV_per_atom": 0.61, "dimensions_of_bonding": 3, "is_polar": false, "nearest_neighbours_Å": {"V–Ir": 2.46, "Ca–Ir": 3.26}, "neighbours": {"Ca": "8 Ir at 3.26 Å and 8 V at 3.30 Å", "V": "4 Ir at 2.46 Å, 4 V at 3.00 Å and 4 Ca at 3.30 Å [distorted cuboctahedron]", "Ir": "4 V at 2.46 Å, 1 Ir at 2.58 Å and 4 Ca at 3.26 Å"}, "lowest_mixture_of_other_formulas": [{"formula": "Ca2VIr3", "space_group": "P6_3/mmc", "share_of_atoms": 0.6, "formation_energy_eV_per_atom": -0.54, "structure_is_by_analogy": true}, {"formula": "V3Ir", "space_group": "Pm-3n", "share_of_atoms": 0.4, "formation_energy_eV_per_atom": -0.563, "structure_is_from": "the Materials Project"}], "energy_above_that_mixture_meV_per_atom": 42}, "notes_on_the_results": {"notes": ["Only some starts reach its moments, and DFT often gives such a metal moments that the real one lacks, so this one's may not be real."]}, "run_times": {"relaxation_and_ground_state": ["The learned potential PET-OMat, first guess at the structure, which DFT may not use (5 atoms): 6 s on 4 vCPUs (AMD EPYC).", "r²SCAN single point, 13 runs: from 5 s (5 atoms, 512 k-points, light settings) to 34 s (10 atoms, 256 k-points, spin-polarised, light settings) on 4 vCPUs (AMD EPYC), summing to 3.5 min.", "r²SCAN single point, 2 runs (10 atoms, 256 k-points, spin-polarised, light settings): 15 to 16 s each on 16 vCPUs (AMD EPYC).", "r²SCAN relaxation, 3 runs (5 atoms, 400 k-points): from 10 s (5 steps) to 29 s (spin-polarised, 6 steps) on 4 vCPUs (AMD EPYC), summing to 50 s.", "r²SCAN single point with band energies (5 atoms, 972 k-points, bands at 210 k-points, spin-polarised): 17 s on 16 vCPUs (AMD EPYC).", "r²SCAN single point with density of states (5 atoms, 243 k-points, 1,944-point k-mesh for the density of states, spin-polarised): 23 s on 4 vCPUs (AMD EPYC).", "r²SCAN+SOC single point with density of states (5 atoms, 243 k-points, 1,944-point k-mesh for the density of states): 23 s on 16 vCPUs (AMD EPYC).", "Together these used 38 vCPU-minutes."]}}